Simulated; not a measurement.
{"series": "Ti(cyclo[CCHCHCHCH])(N(CH3)2)3*, on the clean faces of conductors", "what_changes": "the face", "about": "These values are gathered from the members' own records, and the series may have further members that aren't given here. A pair of members is compared in the methods that have both. The methods disagree on it if two put it in opposite orders, each by more than any stated margin, and it's otherwise too close to tell if one is within that margin. Signs are counted likewise. A percentage is null where the mean size is within the margin. Agreement between methods doesn't show that they're right.", "quantities": [{"quantity": "the energy of Ti(solid) + 11 CH4(g) + 3 NH3(g) → Ti(cyclo[CCHCHCHCH])(N(CH3)2)3* + 15.5 H2(g), in eV", "methods_and_checks": ["Plane-wave PAW DFT. rev-vdW-DF2 made the structures and vibrations, from starts that learned potentials proposed, and r²SCAN+rVV10, optB88-vdW and RPBE are single points on those structures. optB88-vdW is close kin to rev-vdW-DF2, so their agreement shows little, and RPBE has no dispersion, so it binds large fragments too weakly. A star marks what is adsorbed. Each fragment is alone in its cell on a clean face, where a film that grows is crowded and rough. Energies are electronic, with no zero-point energy unless they say so. Against 9 binding energies of H, O and small molecules on Ru, Rh and Ir, derived from measurements, the mean absolute error was 0.33 eV (29% of the mean size) in rev-vdW-DF2, 0.49 (43%) in r²SCAN+rVV10, 0.33 (29%) in optB88-vdW and 0.29 (25%) in RPBE. In rev-vdW-DF2, all of them were too strong. RPBE's error is mostly that of NH₃ and two alkanes, which it binds too weakly or not at all. In rev-vdW-DF2, 7 differences between them of over 0.2 eV (0.61 on average) were 25% off, and 100% had the right sign. So rev-vdW-DF2 missed our pass mark (0.2 eV and 25%, with differences under 50% off and 85% right in sign). Trends between faces are barely tested. No measured case had a halogen, a precursor or a large ligand, or was on Mo or a compound. In all 26 whole reactions that were checked against tabulated enthalpies (of metal halides, carbonyls and RuO₄), all four methods put the way from the gaseous precursor to the film too far uphill, by a mean 1.6 to 1.9 eV a molecule (47% to 57% of the mean size). Their spread doesn't show this error, and how it's shared among the steps is unknown."], "members": [{"member": "Al₃Ti(110)", "rev-vdW-DF2": 8.43, "r²SCAN+rVV10": 9.72, "optB88-vdW": 7.98, "RPBE": 12.88}, {"member": "C49-TiSi₂(021)", "rev-vdW-DF2": 8.04, "r²SCAN+rVV10": 9.08, "optB88-vdW": 7.69, "RPBE": 12.79}, {"member": "C54-TiSi₂(111)", "note": "It moves an atom of the slab by 0.86 Å, so it doesn't simply lie on the face as that was cut.", "rev-vdW-DF2": 8.38, "r²SCAN+rVV10": 9.65, "optB88-vdW": 7.99, "RPBE": 12.84}, {"member": "C54-TiSi₂(131)", "note": "It has a ring that lies on the slab, and holds its Ti by only one carbon, so it's well on the way to splitting. In DFT 1 of its 4 starts didn't stay whole, and the lowest of those became Ti(N(CH3)2)3* + cyclo[CCHCHCHCH]*, so this minimum may be a high and short-lived one, whose energy is no guide to how strongly the face binds it.", "rev-vdW-DF2": 6.88, "r²SCAN+rVV10": 8.1, "optB88-vdW": 6.52, "RPBE": 12.06}, {"member": "TiN(100)", "rev-vdW-DF2": 7.51, "r²SCAN+rVV10": 8.33, "optB88-vdW": 6.85, "RPBE": 12.8}, {"member": "TiSi(210)", "note": "It has a ring that lies on the slab, and holds its Ti by only one carbon, so it's well on the way to splitting.", "rev-vdW-DF2": 7.27, "r²SCAN+rVV10": 8.57, "optB88-vdW": 6.94, "RPBE": 12.29}, {"member": "γ-TiAl(110)", "rev-vdW-DF2": 8.44, "r²SCAN+rVV10": 9.71, "optB88-vdW": 7.96, "RPBE": 12.78}], "agreement": {"margin": 0.05, "all methods but RPBE": {"on_each_member's_sign": {"agree": 7, "disagree": 0}, "on_each_pair's_order": {"agree": 17, "disagree": 1, "too_close_to_tell": 3}}, "all methods": {"on_each_member's_sign": {"agree": 7, "disagree": 0}, "on_each_pair's_order": {"agree": 12, "disagree": 2, "too_close_to_tell": 7}}, "r²SCAN+rVV10 against rev-vdW-DF2": {"on_each_member's_sign": {"agree": 7, "disagree": 0}, "on_each_pair's_order": {"agree": 18, "disagree": 1, "too_close_to_tell": 2}, "mean_difference": 1.17, "mean_absolute_difference_as_percent_of_the_mean_size": 14.9, "mean_absolute_difference_in_changes_between_members_as_percent_of_their_mean_size": 25.3}, "optB88-vdW against rev-vdW-DF2": {"on_each_member's_sign": {"agree": 7, "disagree": 0}, "on_each_pair's_order": {"agree": 17, "disagree": 1, "too_close_to_tell": 3}, "mean_difference": -0.431, "mean_absolute_difference_as_percent_of_the_mean_size": 5.5, "mean_absolute_difference_in_changes_between_members_as_percent_of_their_mean_size": 17.0}, "RPBE against rev-vdW-DF2": {"on_each_member's_sign": {"agree": 7, "disagree": 0}, "on_each_pair's_order": {"agree": 13, "disagree": 1, "too_close_to_tell": 7}, "mean_difference": 4.78, "mean_absolute_difference_as_percent_of_the_mean_size": 60.9, "mean_absolute_difference_in_changes_between_members_as_percent_of_their_mean_size": 61.9}}}]}